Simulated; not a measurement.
{"formula": "Pt2Cu", "space_group": "Pnma", "property": "Bader charges", "method": {"name": "r²SCAN, with Bader's analysis of the density", "program": "our DFT code", "known_error": "In our tests on over 100 crystals, our DFT code's and VASP's mean charges of an element differed by 0.01 e in the median, and by about 0.3 e at most, in perchlorates, where our DFT code's match a calculation with all the electrons."}, "notes": ["Sites are numbered by element in the order of the structure's list, and are given only where an element's atoms differ by 0.05 e or more.", "A Bader charge is not an oxidation state: in a salt it's usually smaller, and in an alloy it also counts how the atoms share the space.", "Our own script averages the atoms' charges, and gives any maximum of the density on a bond between two like atoms of a non-metal or metalloid to those atoms.", "Electrons between the atoms, as in an electride, count as an atom's unless the density has a maximum there.", "The values leave out spin–orbit coupling."], "values": {"mean_charges_e": {"Pt": -0.19, "Cu": 0.39}, "charges_of_unlike_sites_e": {"Pt1": -0.24, "Pt2": -0.15}, "mean_basin_volumes_Å3": {"Pt": 16.0, "Cu": 10.7}}, "structure": {"cell": {"a": 7.664, "b": 2.731, "c": 8.148}, "sites": [["Pt", "4c", 0.1206, 0.25, 0.2402], ["Pt", "4c", 0.1294, 0.25, 0.5809], ["Cu", "4c", 0.1249, 0.25, 0.9168]], "relaxed_in": "r²SCAN", "starting_structure": "a calculated one from the Alexandria database"}, "ground_state": {"method": "r²SCAN", "program": "our DFT code", "energy_above_hull_meV_per_atom": 27, "magnetic_order": "none"}, "run_times": {"this_property": ["Our DFT code, r²SCAN single point with Bader charges (12 atoms, 520 k-points): 40 s on 4 vCPUs (AMD EPYC)."]}}